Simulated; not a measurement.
{"formula": "Sc3SnO", "space_group": "P4/mbm", "property": "relaxed structure and formation energy", "method": {"name": "r²SCAN", "program": "dft", "known_error": "On compounds other than oxides and halides in our tests, it missed measured formation enthalpies by 0.06 eV per atom and volumes by 1.6% on average. Its competing phases and elements may have used one too. Put on one zero, their energies agreed within 0.13 meV per atom in nine of ten, but about one magnetic run in fifty ended in another state."}, "notes": ["The values with spin–orbit coupling rest on a further run, with no atom moved. All the others leave it out.", "The hull is built from a list of measured and predicted phases of these elements, in the same method. Most of those were relaxed by a learned potential and then loosely by DFT, which in a few left the potential's cell as it was.", "In our tests the cohesive energies of 22 transition metals missed by 0.4 eV per atom on average, and a compound carries its elements' errors in proportion.", "The states at the Fermi level are averaged over about 0.1 eV.", "A label such as Sc1 counts that element's sites, in the structure's order."], "values": {"formation_energy_eV_per_atom": -1.63, "energy_above_hull_meV_per_atom": 61, "cohesive_energy_eV_per_atom": 5.27, "band_gap_eV": 0.0, "states_at_fermi_level_per_eV_per_atom": 0.6, "unenhanced_sommerfeld_coefficient_mJ_per_K2_per_mol_of_atoms": 1.42, "density_g_per_cm3": 5.07, "volume_Å3_per_atom": 17.66, "magnetic_order": "none", "formation_energy_with_spin_orbit_eV_per_atom": -1.63, "band_gap_with_spin_orbit_eV": 0.0, "states_at_fermi_level_with_spin_orbit_per_eV_per_atom": 0.6, "dimensions_of_bonding": 3, "is_polar": false, "nearest_neighbours_Å": {"Sc–O": 2.21, "Sc–Sn": 2.93}, "neighbours": {"Sc1": "2 O at 2.34 Å (180° apart), 4 Sn at 3.07 Å and 8 Sc at 3.22 Å", "Sc2": "2 O at 2.21 Å (159° apart), 4 Sn (2 at 2.93 and 2 at 3.48 Å) and 9 Sc (4 at 3.12, 4 at 3.22 and 1 at 3.54 Å)", "Sn": "12 Sc (4 at 2.93, 4 at 3.07 and 4 at 3.48 Å)", "O": "6 Sc (4 at 2.21 and 2 at 2.34 Å) [OSc₆ octahedron]"}, "lowest_mixture_of_other_formulas": [{"formula": "Sc3Sn", "space_group": "P6_3/mmc", "share_of_atoms": 0.4, "formation_energy_eV_per_atom": -0.509, "structure_is_from": "the Materials Project"}, {"formula": "Sc2O3", "space_group": "Ia-3", "share_of_atoms": 0.333, "formation_energy_eV_per_atom": -3.857, "structure_is_from": "the Materials Project"}, {"formula": "Sc5Sn3", "space_group": "P6_3/mcm", "share_of_atoms": 0.267, "formation_energy_eV_per_atom": -0.753, "structure_is_from": "the Materials Project"}], "energy_above_that_mixture_meV_per_atom": 61}, "structure": {"cell": {"a": 6.143, "c": 4.681}, "sites": [["Sc", "2a", 0, 0, 0], ["Sc", "4h", 0.2037, 0.7037, 0.5], ["Sn", "2d", 0, 0.5, 0], ["O", "2b", 0, 0, 0.5]], "relaxed_in": "r²SCAN", "before_relaxation": {"source": "a calculated one from the Alexandria database", "space_group": "P4/mbm", "cell": {"a": 6.208, "c": 4.633}, "sites": [["Sc", "2a", 0, 0, 0], ["Sc", "4h", 0.2116, 0.7116, 0.5], ["Sn", "2d", 0, 0.5, 0], ["O", "2b", 0, 0, 0.5]]}}, "notes_on_the_results": {"notes": ["DFT reaches this structure both by itself and after a learned potential has taken the relaxation's first steps. No distortion of lower symmetry was looked for, except any that an order of spins or orbitals brings, so the crystal may be unstable against one.", "The formation energy is relative to hcp Sc (ferromagnetic in r²SCAN, unlike the real metal; the moments lower it by about 40 meV per atom), grey Sn and O₂ molecules.", "Another structure of this formula, one from Alexandria in space group Pm-3m, lies 18 meV per atom above the crystal.", "No lower state came from starting with parallel or opposed spins. The first, coarse run had moments, which died in the relaxation."]}, "run_times": {"relaxation_and_ground_state": ["The learned potential PET-MAD, first guess at the structure, which DFT may not use (10 atoms): 13 s on 4 vCPUs (Intel Xeon).", "r²SCAN single point, 9 runs (10 atoms): from 5 s (180 k-points, light settings) to 15 s (504 k-points) on 4 vCPUs, summing to 90 s.", "r²SCAN single point, 5 runs (spin-polarised, light settings): from 8 s (10 atoms, 180 k-points) to 15 s (20 atoms, 100 k-points) on 16 vCPUs (AMD EPYC), summing to 60 s.", "r²SCAN relaxation, 2 runs (10 atoms, 216 k-points, spin-polarised, 9 steps): 26 to 27 s each on 16 vCPUs (AMD EPYC).", "r²SCAN relaxation (10 atoms, 72 k-points, 4 steps): 9 s on 4 vCPUs (AMD EPYC).", "r²SCAN single point with band energies (10 atoms, 250 k-points, bands at 138 k-points): 7 s on 16 vCPUs (AMD EPYC).", "r²SCAN single point with density of states (10 atoms, 108 k-points, 864-point k-mesh for the density of states): 15 s on 4 vCPUs (AMD EPYC).", "r²SCAN+SOC single point with density of states (10 atoms, 108 k-points, 864-point k-mesh for the density of states): 17 s on 16 vCPUs (AMD EPYC).", "Together these used 45 vCPU-minutes."]}}